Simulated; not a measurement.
{"material": "amorphous Mg₀.₆B₀.₄O₁.₂ on GaN", "family": "amorphous insulators on GaN and silicon carbide", "design": {"channel": "GaN", "host": "Mg", "guest": "B", "share": 0.4, "nitrogen": 0}, "what": "one periodic stack of amorphous Mg₀.₆B₀.₄O₁.₂ and GaN(0001), with two interfaces", "formula": "Ga120Mg39B26H18N120O87", "method": "Quenched from the melt with the learned potential PET-MAD, and partly relaxed in r²SCAN with the channel's inner planes held. The barriers use this stack's line-up, HSE06 edges for the channel, and dielectric-dependent PBE0 edges for the vibrating glass. The channel is two mirrored halves, whose backs are capped with hydrogen and face each other across a gap.", "check_against_measurements": {"summary": "Barriers for holes were compared with 18 photoemission values from three groups, mostly of simple oxides on GaN. A change of insulator within one group's values was 0.63 eV off, against 1.03 eV for predicting no change, but among the metal oxides alone it was hardly better than predicting no change. Barriers for electrons failed the same check (1.6 eV off, no better than no change), and oxynitrides, the interface's own dipole and the other properties are unchecked.", "properties": {"barrier for holes": {"bar": "missed, with an error in a change of 0.63 eV, where 0.5 was allowed and predicting no change gives 1.03", "least_change_taken_as_resolved": "0.65 eV"}}, "failed": {"barrier for electrons": "an error in a change of 1.63 eV, against a bar of 0.50 and 1.60 for predicting no change"}}, "known_limit": "Against 12 measured cases on GaN and SiC, ten of this method's conduction edges were within about 0.8 eV, as often high as low. MgO's was about 3 eV too low, and that of an oxide of Al and Ti 1.5 eV too high. So a change in the barrier for electrons between insulators was no better than predicting none.", "caveats": ["By our own rule, a cell is partly crystallised if its cations' strongest Bragg peak is over half a perfect crystal's. Glassy ones have 0.15 to 0.4 of it, and some lie between.", "The hybrid's gaps of these glasses can miss those of real films by about 2 eV either way. Silica's is 9.9 eV against a measured 8.9 (Afanas'ev and Stesmans, 2000), and MgO's barriers on GaN are 2.3 eV for holes and 0.1 for electrons, against a measured 1.2 and 2.8 (Supardan and colleagues, 2019)."], "why_null": "On GaN, this method put the conduction edge about 3 eV too low for MgO, and 1.5 eV too high for an oxide of Al and Ti, so it gives no barrier for electrons for insulators like those.", "against_photoemission": "This very pair wasn't compared. In the check's MgO on GaN, the insulator's conduction edge over the channel's valence edge is 2.91 eV below one group's measured value, and the barrier for holes is 1.12 eV above one group's measured value. This design may miss by another amount.", "quench_ps": 14.7, "partly_crystallised": false, "strongest_bragg_peak_of_the_cations": 0.11, "barriers_ev": {"electrons": null, "holes": 1.868}, "r2scan_gap_at_one_k_point_ev": 2.365, "largest_force_left_ev_angstrom": 0.203, "structure_from_learned_potential": {"lattice_angstrom": [[9.567, 5.524, 0.0], [-9.567, 5.524, 0.0], [0.0, 0.0, 47.533]], "sites_fractional": [["Ga", 0.9989, 0.5073, 0.5933], ["Ga", 0.1739, 0.8447, 0.5908], ["Ga", 0.0015, 0.006, 0.5929], ["Ga", 0.1647, 0.337, 0.5897], ["Ga", 0.3389, 0.6737, 0.5875], ["Ga", 0.3296, 0.1688, 0.5883], ["Ga", 0.5032, 0.5067, 0.5879], ["Ga", 0.6701, 0.8392, 0.5873], ["Ga", 0.5067, 0.0064, 0.5889], ["Ga", 0.6603, 0.3245, 0.5923], ["Ga", 0.8315, 0.6725, 0.5896], ["Ga", 0.8394, 0.1734, 0.5917], ["N", 0.1685, 0.673, 0.5783], ["N", 0.3398, 0.0061, 0.5761], ["N", 0.1632, 0.1697, 0.5761], ["N", 0.3349, 0.5045, 0.5766], ["N", 0.5027, 0.8377, 0.5745], ["N", 0.4989, 0.3366, 0.5771], ["N", 0.6686, 0.6721, 0.5751], ["N", 0.8373, 0.005, 0.5768], ["N", 0.672, 0.1687, 0.5758], ["N", 0.8283, 0.5006, 0.5793], ["N", 0.0026, 0.8373, 0.5783], ["N", 0.0024, 0.3448, 0.577], ["Ga", 0.1657, 0.6669, 0.5362], ["Ga", 0.3345, 0.0005, 0.5352], ["Ga", 0.1653, 0.1666, 0.5355], ["Ga", 0.333, 0.4998, 0.5352], ["Ga", 0.5006, 0.8343, 0.5343], ["Ga", 0.5005, 0.3332, 0.5357], ["Ga", 0.6672, 0.6674, 0.5345], ["Ga", 0.8349, 0.0019, 0.5359], ["Ga", 0.668, 0.167, 0.5356], ["Ga", 0.8325, 0.4991, 0.5368], ["Ga", 0.0006, 0.8347, 0.5363], ["Ga", 0.9997, 0.3348, 0.5362], ["N", 0.0, 0.5, 0.5222], ["N", 0.1667, 0.8333, 0.5222], ["N", 0.0, 0.0, 0.5222], ["N", 0.1667, 0.3333, 0.5222], ["N", 0.3333, 0.6667, 0.5222], ["N", 0.3333, 0.1667, 0.5222], ["N", 0.5, 0.5, 0.5222], ["N", 0.6667, 0.8333, 0.5222], ["N", 0.5, 0.0, 0.5222], ["N", 0.6667, 0.3333, 0.5222], ["N", 0.8333, 0.6667, 0.5222], ["N", 0.8333, 0.1667, 0.5222], ["Ga", 0.0, 0.5, 0.481], ["Ga", 0.1667, 0.8333, 0.481], ["Ga", 0.0, 0.0, 0.481], ["Ga", 0.1667, 0.3333, 0.481], ["Ga", 0.3333, 0.6667, 0.481], ["Ga", 0.3333, 0.1667, 0.481], ["Ga", 0.5, 0.5, 0.481], ["Ga", 0.6667, 0.8333, 0.481], ["Ga", 0.5, 0.0, 0.481], ["Ga", 0.6667, 0.3333, 0.481], ["Ga", 0.8333, 0.6667, 0.481], ["Ga", 0.8333, 0.1667, 0.481], ["N", 0.1667, 0.6667, 0.4675], ["N", 0.3333, 1.0, 0.4675], ["N", 0.1667, 0.1667, 0.4675], ["N", 0.3333, 0.5, 0.4675], ["N", 0.5, 0.8333, 0.4675], ["N", 0.5, 0.3333, 0.4675], ["N", 0.6667, 0.6667, 0.4675], ["N", 0.8333, 1.0, 0.4675], ["N", 0.6667, 0.1667, 0.4675], ["N", 0.8333, 0.5, 0.4675], ["N", 0.0, 0.8333, 0.4675], ["N", 1.0, 0.3333, 0.4675], ["Ga", 0.1667, 0.6667, 0.4264], ["Ga", 0.3333, 1.0, 0.4264], ["Ga", 0.1667, 0.1667, 0.4264], ["Ga", 0.3333, 0.5, 0.4264], ["Ga", 0.5, 0.8333, 0.4264], ["Ga", 0.5, 0.3333, 0.4264], ["Ga", 0.6667, 0.6667, 0.4264], ["Ga", 0.8333, 1.0, 0.4264], ["Ga", 0.6667, 0.1667, 0.4264], ["Ga", 0.8333, 0.5, 0.4264], ["Ga", 0.0, 0.8333, 0.4264], ["Ga", 1.0, 0.3333, 0.4264], ["N", 0.0, 0.5, 0.4129], ["N", 0.1667, 0.8333, 0.4129], ["N", 0.0, 0.0, 0.4129], ["N", 0.1667, 0.3333, 0.4129], ["N", 0.3333, 0.6667, 0.4129], ["N", 0.3333, 0.1667, 0.4129], ["N", 0.5, 0.5, 0.4129], ["N", 0.6667, 0.8333, 0.4129], ["N", 0.5, 0.0, 0.4129], ["N", 0.6667, 0.3333, 0.4129], ["N", 0.8333, 0.6667, 0.4129], ["N", 0.8333, 0.1667, 0.4129], ["Ga", 0.0, 0.5, 0.3717], ["Ga", 0.1667, 0.8333, 0.3717], ["Ga", 0.0, 0.0, 0.3717], ["Ga", 0.1667, 0.3333, 0.3717], ["Ga", 0.3333, 0.6667, 0.3717], ["Ga", 0.3333, 0.1667, 0.3717], ["Ga", 0.5, 0.5, 0.3717], ["Ga", 0.6667, 0.8333, 0.3717], ["Ga", 0.5, 0.0, 0.3717], ["Ga", 0.6667, 0.3333, 0.3717], ["Ga", 0.8333, 0.6667, 0.3717], ["Ga", 0.8333, 0.1667, 0.3717], ["N", 0.1667, 0.6667, 0.3583], ["N", 0.3333, 1.0, 0.3583], ["N", 0.1667, 0.1667, 0.3583], ["N", 0.3333, 0.5, 0.3583], ["N", 0.5, 0.8333, 0.3583], ["N", 0.5, 0.3333, 0.3583], ["N", 0.6667, 0.6667, 0.3583], ["N", 0.8333, 1.0, 0.3583], ["N", 0.6667, 0.1667, 0.3583], ["N", 0.8333, 0.5, 0.3583], ["N", 0.0, 0.8333, 0.3583], ["N", 1.0, 0.3333, 0.3583], ["H", 0.3333, 1.0, 0.3368], ["H", 0.1667, 0.1667, 0.3368], ["H", 0.3333, 0.5, 0.3368], ["H", 0.5, 0.8333, 0.3368], ["H", 0.6667, 0.6667, 0.3368], ["H", 0.6667, 0.1667, 0.3368], ["H", 0.8333, 0.5, 0.3368], ["H", 0.0, 0.8333, 0.3368], ["H", 1.0, 0.3333, 0.3368], ["Ga", 0.9959, 0.499, 0.0029], ["Ga", 0.1656, 0.8373, 0.0023], ["Ga", 0.9953, 0.9897, 0.9982], ["Ga", 0.1595, 0.3252, 0.0018], ["Ga", 0.3202, 0.6627, 0.9964], ["Ga", 0.3286, 0.1698, 0.0029], ["Ga", 0.5077, 0.4987, 0.9966], ["Ga", 0.6648, 0.8332, 0.9979], ["Ga", 0.4982, 0.9998, 0.9992], ["Ga", 0.6673, 0.3323, 0.0032], ["Ga", 0.8302, 0.6606, 0.0008], ["Ga", 0.8375, 0.1676, 0.9993], ["N", 0.1651, 0.6694, 0.0142], ["N", 0.3351, 0.0048, 0.0142], ["N", 0.1572, 0.1581, 0.0144], ["N", 0.3332, 0.4973, 0.0091], ["N", 0.4924, 0.827, 0.0112], ["N", 0.4979, 0.3331, 0.0142], ["N", 0.6639, 0.6666, 0.0128], ["N", 0.8344, 0.9993, 0.0123], ["N", 0.6691, 0.1637, 0.0132], ["N", 0.8322, 0.4994, 0.0161], ["N", 0.9944, 0.8281, 0.0141], ["N", 0.9997, 0.3328, 0.0145], ["Ga", 0.1675, 0.6674, 0.0549], ["Ga", 0.3345, 0.0008, 0.055], ["Ga", 0.1645, 0.1645, 0.0552], ["Ga", 0.3347, 0.5008, 0.0532], ["Ga", 0.499, 0.832, 0.0533], ["Ga", 0.4999, 0.3343, 0.055], ["Ga", 0.6661, 0.6668, 0.0539], ["Ga", 0.8337, 0.9997, 0.0538], ["Ga", 0.6672, 0.1657, 0.0545], ["Ga", 0.8336, 0.5008, 0.0559], ["Ga", 0.9988, 0.8328, 0.0549], ["Ga", 0.9993, 0.3326, 0.0553], ["N", 0.0, 0.5, 0.0681], ["N", 0.1667, 0.8333, 0.0681], ["N", 0.0, 0.0, 0.0681], ["N", 0.1667, 0.3333, 0.0681], ["N", 0.3333, 0.6667, 0.0681], ["N", 0.3333, 0.1667, 0.0681], ["N", 0.5, 0.5, 0.0681], ["N", 0.6667, 0.8333, 0.0681], ["N", 0.5, 0.0, 0.0681], ["N", 0.6667, 0.3333, 0.0681], ["N", 0.8333, 0.6667, 0.0681], ["N", 0.8333, 0.1667, 0.0681], ["Ga", 0.0, 0.5, 0.1093], ["Ga", 0.1667, 0.8333, 0.1093], ["Ga", 0.0, 0.0, 0.1093], ["Ga", 0.1667, 0.3333, 0.1093], ["Ga", 0.3333, 0.6667, 0.1093], ["Ga", 0.3333, 0.1667, 0.1093], ["Ga", 0.5, 0.5, 0.1093], ["Ga", 0.6667, 0.8333, 0.1093], ["Ga", 0.5, 0.0, 0.1093], ["Ga", 0.6667, 0.3333, 0.1093], ["Ga", 0.8333, 0.6667, 0.1093], ["Ga", 0.8333, 0.1667, 0.1093], ["N", 0.1667, 0.6667, 0.1227], ["N", 0.3333, 1.0, 0.1227], ["N", 0.1667, 0.1667, 0.1227], ["N", 0.3333, 0.5, 0.1227], ["N", 0.5, 0.8333, 0.1227], ["N", 0.5, 0.3333, 0.1227], ["N", 0.6667, 0.6667, 0.1227], ["N", 0.8333, 1.0, 0.1227], ["N", 0.6667, 0.1667, 0.1227], ["N", 0.8333, 0.5, 0.1227], ["N", 0.0, 0.8333, 0.1227], ["N", 1.0, 0.3333, 0.1227], ["Ga", 0.1667, 0.6667, 0.1639], ["Ga", 0.3333, 1.0, 0.1639], ["Ga", 0.1667, 0.1667, 0.1639], ["Ga", 0.3333, 0.5, 0.1639], ["Ga", 0.5, 0.8333, 0.1639], ["Ga", 0.5, 0.3333, 0.1639], ["Ga", 0.6667, 0.6667, 0.1639], ["Ga", 0.8333, 1.0, 0.1639], ["Ga", 0.6667, 0.1667, 0.1639], ["Ga", 0.8333, 0.5, 0.1639], ["Ga", 0.0, 0.8333, 0.1639], ["Ga", 1.0, 0.3333, 0.1639], ["N", 0.0, 0.5, 0.1774], ["N", 0.1667, 0.8333, 0.1774], ["N", 0.0, 0.0, 0.1774], ["N", 0.1667, 0.3333, 0.1774], ["N", 0.3333, 0.6667, 0.1774], ["N", 0.3333, 0.1667, 0.1774], ["N", 0.5, 0.5, 0.1774], ["N", 0.6667, 0.8333, 0.1774], ["N", 0.5, 0.0, 0.1774], ["N", 0.6667, 0.3333, 0.1774], ["N", 0.8333, 0.6667, 0.1774], ["N", 0.8333, 0.1667, 0.1774], ["Ga", 0.0, 0.5, 0.2186], ["Ga", 0.1667, 0.8333, 0.2186], ["Ga", 0.0, 0.0, 0.2186], ["Ga", 0.1667, 0.3333, 0.2186], ["Ga", 0.3333, 0.6667, 0.2186], ["Ga", 0.3333, 0.1667, 0.2186], ["Ga", 0.5, 0.5, 0.2186], ["Ga", 0.6667, 0.8333, 0.2186], ["Ga", 0.5, 0.0, 0.2186], ["Ga", 0.6667, 0.3333, 0.2186], ["Ga", 0.8333, 0.6667, 0.2186], ["Ga", 0.8333, 0.1667, 0.2186], ["N", 0.1667, 0.6667, 0.232], ["N", 0.3333, 1.0, 0.232], ["N", 0.1667, 0.1667, 0.232], ["N", 0.3333, 0.5, 0.232], ["N", 0.5, 0.8333, 0.232], ["N", 0.5, 0.3333, 0.232], ["N", 0.6667, 0.6667, 0.232], ["N", 0.8333, 1.0, 0.232], ["N", 0.6667, 0.1667, 0.232], ["N", 0.8333, 0.5, 0.232], ["N", 0.0, 0.8333, 0.232], ["N", 1.0, 0.3333, 0.232], ["H", 0.3333, 1.0, 0.2535], ["H", 0.1667, 0.1667, 0.2535], ["H", 0.3333, 0.5, 0.2535], ["H", 0.5, 0.8333, 0.2535], ["H", 0.6667, 0.6667, 0.2535], ["H", 0.6667, 0.1667, 0.2535], ["H", 0.8333, 0.5, 0.2535], ["H", 0.0, 0.8333, 0.2535], ["H", 1.0, 0.3333, 0.2535], ["Mg", 0.7682, 0.182, 0.8121], ["B", 0.1066, 0.9297, 0.9473], ["O", 0.0478, 0.2244, 0.6819], ["O", 0.6996, 0.2627, 0.7828], ["O", 0.0894, 0.6507, 0.9261], ["O", 0.5299, 0.6212, 0.8198], ["O", 0.7146, 0.5587, 0.737], ["B", 0.1002, 0.004, 0.84], ["Mg", 0.666, 0.4918, 0.6985], ["Mg", 0.8149, 0.8714, 0.6492], ["O", 0.104, 0.8909, 0.8509], ["O", 0.3447, 0.3556, 0.7669], ["Mg", 0.5496, 0.6182, 0.7249], ["O", 0.4974, 0.0142, 0.9611], ["O", 0.0133, 0.5446, 0.6323], ["B", 0.9965, 0.7767, 0.7761], ["B", 0.2081, 0.6168, 0.8673], ["O", 0.0139, 0.7479, 0.6863], ["O", 0.7075, 0.4707, 0.9231], ["Mg", 0.1787, 0.7079, 0.8114], ["Mg", 0.2465, 0.6323, 0.7053], ["B", 0.1502, 0.8264, 0.6936], ["O", 0.8695, 0.1908, 0.9602], ["O", 0.818, 0.9438, 0.687], ["O", 0.2509, 0.648, 0.9584], ["B", 0.2922, 0.0171, 0.6391], ["B", 0.5213, 0.1052, 0.9022], ["O", 0.3861, 0.6377, 0.7316], ["O", 0.5263, 0.5353, 0.6274], ["O", 0.8904, 0.3528, 0.8345], ["O", 0.1196, 0.6263, 0.7344], ["B", 0.7885, 0.7684, 0.8855], ["B", 0.6165, 0.0465, 0.7149], ["B", 0.2264, 0.2669, 0.8443], ["O", 0.4229, 0.0148, 0.884], ["O", 0.2203, 0.8783, 0.6295], ["O", 0.9891, 0.0029, 0.6311], ["O", 0.1739, 0.3446, 0.628], ["Mg", 0.1822, 0.9583, 0.7493], ["O", 0.9487, 0.5846, 0.8251], ["B", 0.9133, 0.4791, 0.8459], ["O", 0.6239, 0.2853, 0.6917], ["Mg", 0.5435, 0.3984, 0.7565], ["O", 0.6399, 0.8316, 0.6275], ["O", 0.8545, 0.1936, 0.629], ["B", 0.2404, 0.2579, 0.9495], ["Mg", 0.7765, 0.7363, 0.7566], ["O", 0.8779, 0.7587, 0.9033], ["O", 0.607, 0.2537, 0.6272], ["O", 0.4914, 0.9762, 0.7299], ["O", 0.1284, 0.8151, 0.7847], ["O", 0.1676, 0.1118, 0.7669], ["O", 0.6258, 0.9722, 0.8287], ["Mg", 0.3551, 0.0529, 0.9451], ["B", 0.9921, 0.2384, 0.9453], ["O", 0.0268, 0.3079, 0.728], ["O", 0.3438, 0.3242, 0.6705], ["Mg", 0.0626, 0.392, 0.8128], ["Mg", 0.9304, 0.6199, 0.7259], ["O", 0.6082, 0.0242, 0.6865], ["O", 0.5824, 0.6644, 0.7717], ["O", 0.1823, 0.8919, 0.9651], ["B", 0.6561, 0.5691, 0.6383], ["Mg", 0.0167, 0.3613, 0.652], ["O", 0.9797, 0.802, 0.7479], ["O", 0.5569, 0.4872, 0.959], ["O", 0.6929, 0.3705, 0.966], ["O", 0.9335, 0.217, 0.7897], ["Mg", 0.5426, 0.1098, 0.7633], ["O", 0.295, 0.3257, 0.9255], ["O", 0.7862, 0.7668, 0.8572], ["Mg", 0.6116, 0.9576, 0.9388], ["O", 0.4862, 0.8004, 0.9135], ["O", 0.377, 0.0644, 0.6614], ["Mg", 0.2083, 0.6879, 0.648], ["B", 0.1, 0.2915, 0.707], ["B", 0.7305, 0.8267, 0.7015], ["O", 0.4062, 0.1803, 0.7588], ["Mg", 0.439, 0.881, 0.86], ["O", 0.6139, 0.4868, 0.7944], ["O", 0.3866, 0.7104, 0.6279], ["O", 0.1739, 0.2971, 0.8212], ["O", 0.686, 0.7863, 0.9012], ["B", 0.6974, 0.4962, 0.9533], ["Mg", 0.052, 0.1368, 0.7952], ["O", 0.9986, 0.4988, 0.9649], ["O", 0.9988, 0.983, 0.8215], ["O", 0.5079, 0.7411, 0.8669], ["O", 0.6699, 0.697, 0.6888], ["Mg", 0.7934, 0.4757, 0.7928], ["O", 0.5388, 0.9437, 0.7817], ["B", 0.5118, 0.9184, 0.8094], ["Mg", 0.8486, 0.1314, 0.6957], ["O", 0.9266, 0.4904, 0.7619], ["O", 0.7891, 0.6805, 0.6292], ["O", 0.2087, 0.5299, 0.6699], ["Mg", 0.6759, 0.1423, 0.6486], ["O", 0.8092, 0.6353, 0.962], ["O", 0.9049, 0.5049, 0.873], ["O", 0.2404, 0.751, 0.8748], ["B", 0.0699, 0.5533, 0.7586], ["Mg", 0.1432, 0.175, 0.6493], ["B", 0.573, 0.5855, 0.7954], ["O", 0.381, 0.8462, 0.8205], ["Mg", 0.4918, 0.3684, 0.9244], ["O", 0.012, 0.2652, 0.9185], ["Mg", 0.7075, 0.2797, 0.9324], ["O", 0.2785, 0.1237, 0.6258], ["O", 0.2002, 0.5743, 0.8394], ["O", 0.6678, 0.4875, 0.6573], ["O", 0.1212, 0.2583, 0.9623], ["O", 0.7365, 0.1308, 0.7292], ["O", 0.4746, 0.4205, 0.7128], ["O", 0.492, 0.1944, 0.9181], ["O", 0.2128, 0.9435, 0.7102], ["O", 0.8318, 0.2826, 0.6762], ["O", 0.847, 0.486, 0.6946], ["B", 0.3036, 0.2171, 0.7647], ["Mg", 0.8979, 0.5964, 0.6584], ["Mg", 0.3374, 0.4921, 0.6482], ["Mg", 0.3999, 0.9775, 0.6939], ["O", 0.6952, 0.8282, 0.7299], ["Mg", 0.282, 0.6961, 0.9155], ["Mg", 0.5003, 0.275, 0.6578], ["O", 0.3058, 0.1951, 0.9634], ["Mg", 0.5218, 0.8154, 0.7513], ["O", 0.8756, 0.7219, 0.7915], ["Mg", 0.6539, 0.8037, 0.8369], ["Mg", 0.8664, 0.2751, 0.7564], ["B", 0.1078, 0.5993, 0.9507], ["Mg", 0.9274, 0.7565, 0.8319], ["B", 0.5571, 0.7721, 0.894], ["Mg", 0.3733, 0.5488, 0.8457], ["O", 0.2408, 0.3459, 0.7137], ["Mg", 0.8041, 0.7943, 0.9406], ["Mg", 0.2099, 0.9181, 0.8846], ["O", 0.2239, 0.5413, 0.8883], ["O", 0.6431, 0.1077, 0.9095], ["O", 0.6873, 0.857, 0.9601], ["Mg", 0.1829, 0.3546, 0.897], ["O", 0.3005, 0.3675, 0.864], ["O", 0.5237, 0.963, 0.6272], ["O", 0.2022, 0.1337, 0.8503], ["B", 0.3531, 0.3589, 0.6983], ["Mg", 0.2552, 0.4576, 0.7517], ["O", 0.2483, 0.7873, 0.684], ["B", 0.5174, 0.8362, 0.6289], ["O", 0.1689, 0.9718, 0.9217], ["Mg", 0.9039, 0.5944, 0.9071], ["B", 0.7656, 0.3449, 0.6884], ["O", 0.9959, 0.9432, 0.9581], ["O", 0.1505, 0.5326, 0.7789]]}, "structure_after_r2scan": {"lattice_angstrom": [[9.567, 5.524, 0.0], [-9.567, 5.524, 0.0], [0.0, 0.0, 47.533]], "sites_fractional": [["Ga", 0.9985, 0.5047, 0.5937], ["Ga", 0.1735, 0.8415, 0.5913], ["Ga", 0.0007, 0.003, 0.5933], ["Ga", 0.1644, 0.3339, 0.5902], ["Ga", 0.3384, 0.6713, 0.588], ["Ga", 0.3294, 0.1653, 0.5891], ["Ga", 0.5029, 0.5041, 0.5884], ["Ga", 0.6698, 0.8368, 0.5875], ["Ga", 0.5067, 0.0041, 0.5893], ["Ga", 0.6587, 0.3209, 0.5925], ["Ga", 0.8311, 0.6694, 0.59], ["Ga", 0.839, 0.1713, 0.5917], ["N", 0.1683, 0.6706, 0.5784], ["N", 0.3392, 0.0032, 0.5763], ["N", 0.1635, 0.167, 0.5765], ["N", 0.3347, 0.5023, 0.577], ["N", 0.5024, 0.8354, 0.5748], ["N", 0.4978, 0.3338, 0.5773], ["N", 0.6684, 0.6698, 0.5754], ["N", 0.8369, 0.0027, 0.5769], ["N", 0.6713, 0.1662, 0.5759], ["N", 0.8279, 0.498, 0.5794], ["N", 0.0023, 0.8346, 0.5786], ["N", 0.0028, 0.3427, 0.5773], ["Ga", 0.1658, 0.6667, 0.5364], ["Ga", 0.3345, 0.0003, 0.5355], ["Ga", 0.1654, 0.1663, 0.5358], ["Ga", 0.3329, 0.4995, 0.5355], ["Ga", 0.5006, 0.8342, 0.5346], ["Ga", 0.5001, 0.3328, 0.5359], ["Ga", 0.6672, 0.6673, 0.5348], ["Ga", 0.8349, 0.0017, 0.536], ["Ga", 0.6678, 0.1667, 0.5357], ["Ga", 0.8324, 0.4988, 0.537], ["Ga", 0.0005, 0.8344, 0.5366], ["Ga", 0.9999, 0.3347, 0.5364], ["N", 0.0, 0.5, 0.5222], ["N", 0.1667, 0.8333, 0.5222], ["N", 0.0, 0.0, 0.5222], ["N", 0.1667, 0.3333, 0.5222], ["N", 0.3333, 0.6667, 0.5222], ["N", 0.3333, 0.1667, 0.5222], ["N", 0.5, 0.5, 0.5222], ["N", 0.6667, 0.8333, 0.5222], ["N", 0.5, 0.0, 0.5222], ["N", 0.6667, 0.3333, 0.5222], ["N", 0.8333, 0.6667, 0.5222], ["N", 0.8333, 0.1667, 0.5222], ["Ga", 0.0, 0.5, 0.481], ["Ga", 0.1667, 0.8333, 0.481], ["Ga", 0.0, 0.0, 0.481], ["Ga", 0.1667, 0.3333, 0.481], ["Ga", 0.3333, 0.6667, 0.481], ["Ga", 0.3333, 0.1667, 0.481], ["Ga", 0.5, 0.5, 0.481], ["Ga", 0.6667, 0.8333, 0.481], ["Ga", 0.5, 0.0, 0.481], ["Ga", 0.6667, 0.3333, 0.481], ["Ga", 0.8333, 0.6667, 0.481], ["Ga", 0.8333, 0.1667, 0.481], ["N", 0.1667, 0.6667, 0.4675], ["N", 0.3333, 1.0, 0.4675], ["N", 0.1667, 0.1667, 0.4675], ["N", 0.3333, 0.5, 0.4675], ["N", 0.5, 0.8333, 0.4675], ["N", 0.5, 0.3333, 0.4675], ["N", 0.6667, 0.6667, 0.4675], ["N", 0.8333, 1.0, 0.4675], ["N", 0.6667, 0.1667, 0.4675], ["N", 0.8333, 0.5, 0.4675], ["N", 0.0, 0.8333, 0.4675], ["N", 1.0, 0.3333, 0.4675], ["Ga", 0.1667, 0.6667, 0.4264], ["Ga", 0.3333, 1.0, 0.4264], ["Ga", 0.1667, 0.1667, 0.4264], ["Ga", 0.3333, 0.5, 0.4264], ["Ga", 0.5, 0.8333, 0.4264], ["Ga", 0.5, 0.3333, 0.4264], ["Ga", 0.6667, 0.6667, 0.4264], ["Ga", 0.8333, 1.0, 0.4264], ["Ga", 0.6667, 0.1667, 0.4264], ["Ga", 0.8333, 0.5, 0.4264], ["Ga", 0.0, 0.8333, 0.4264], ["Ga", 1.0, 0.3333, 0.4264], ["N", 0.0, 0.5, 0.4129], ["N", 0.1667, 0.8333, 0.4129], ["N", 0.0, 0.0, 0.4129], ["N", 0.1667, 0.3333, 0.4129], ["N", 0.3333, 0.6667, 0.4129], ["N", 0.3333, 0.1667, 0.4129], ["N", 0.5, 0.5, 0.4129], ["N", 0.6667, 0.8333, 0.4129], ["N", 0.5, 0.0, 0.4129], ["N", 0.6667, 0.3333, 0.4129], ["N", 0.8333, 0.6667, 0.4129], ["N", 0.8333, 0.1667, 0.4129], ["Ga", 0.0, 0.5, 0.3717], ["Ga", 0.1667, 0.8333, 0.3717], ["Ga", 0.0, 0.0, 0.3717], ["Ga", 0.1667, 0.3333, 0.3717], ["Ga", 0.3333, 0.6667, 0.3717], ["Ga", 0.3333, 0.1667, 0.3717], ["Ga", 0.5, 0.5, 0.3717], ["Ga", 0.6667, 0.8333, 0.3717], ["Ga", 0.5, 0.0, 0.3717], ["Ga", 0.6667, 0.3333, 0.3717], ["Ga", 0.8333, 0.6667, 0.3717], ["Ga", 0.8333, 0.1667, 0.3717], ["N", 0.1667, 0.6667, 0.3583], ["N", 0.3333, 1.0, 0.3583], ["N", 0.1667, 0.1667, 0.3583], ["N", 0.3333, 0.5, 0.3583], ["N", 0.5, 0.8333, 0.3583], ["N", 0.5, 0.3333, 0.3583], ["N", 0.6667, 0.6667, 0.3583], ["N", 0.8333, 1.0, 0.3583], ["N", 0.6667, 0.1667, 0.3583], ["N", 0.8333, 0.5, 0.3583], ["N", 0.0, 0.8333, 0.3583], ["N", 1.0, 0.3333, 0.3583], ["H", 0.3333, 1.0, 0.3368], ["H", 0.1667, 0.1667, 0.3368], ["H", 0.3333, 0.5, 0.3368], ["H", 0.5, 0.8333, 0.3368], ["H", 0.6667, 0.6667, 0.3368], ["H", 0.6667, 0.1667, 0.3368], ["H", 0.8333, 0.5, 0.3368], ["H", 0.0, 0.8333, 0.3368], ["H", 1.0, 0.3333, 0.3368], ["Ga", 0.9971, 0.4979, 0.0025], ["Ga", 0.167, 0.8384, 0.0018], ["Ga", 0.9969, 0.9907, 0.9984], ["Ga", 0.1597, 0.3248, 0.0021], ["Ga", 0.3224, 0.663, 0.9966], ["Ga", 0.3307, 0.1706, 0.0028], ["Ga", 0.5089, 0.4994, 0.9973], ["Ga", 0.6654, 0.8339, 0.9978], ["Ga", 0.4983, 0.9997, 0.9986], ["Ga", 0.67, 0.332, 0.9999], ["Ga", 0.8313, 0.6612, 0.0007], ["Ga", 0.8379, 0.1654, 0.9995], ["N", 0.1657, 0.6696, 0.0138], ["N", 0.3362, 0.0052, 0.0141], ["N", 0.1593, 0.1587, 0.0146], ["N", 0.3336, 0.497, 0.0096], ["N", 0.4932, 0.8277, 0.0113], ["N", 0.5021, 0.3331, 0.0137], ["N", 0.6656, 0.6677, 0.013], ["N", 0.8355, 0.9981, 0.0128], ["N", 0.6699, 0.1645, 0.0125], ["N", 0.8323, 0.4979, 0.0151], ["N", 0.9959, 0.8286, 0.014], ["N", 0.9999, 0.3317, 0.0147], ["Ga", 0.1673, 0.6675, 0.0547], ["Ga", 0.3346, 0.0009, 0.0549], ["Ga", 0.1648, 0.1645, 0.0553], ["Ga", 0.3347, 0.5008, 0.0532], ["Ga", 0.499, 0.8323, 0.0532], ["Ga", 0.5011, 0.3342, 0.0546], ["Ga", 0.6664, 0.6673, 0.0539], ["Ga", 0.8339, 0.9995, 0.0539], ["Ga", 0.6672, 0.1665, 0.0539], ["Ga", 0.833, 0.5001, 0.0552], ["Ga", 0.9989, 0.8328, 0.0548], ["Ga", 0.9992, 0.3325, 0.0553], ["N", 0.0, 0.5, 0.0681], ["N", 0.1667, 0.8333, 0.0681], ["N", 0.0, 0.0, 0.0681], ["N", 0.1667, 0.3333, 0.0681], ["N", 0.3333, 0.6667, 0.0681], ["N", 0.3333, 0.1667, 0.0681], ["N", 0.5, 0.5, 0.0681], ["N", 0.6667, 0.8333, 0.0681], ["N", 0.5, 0.0, 0.0681], ["N", 0.6667, 0.3333, 0.0681], ["N", 0.8333, 0.6667, 0.0681], ["N", 0.8333, 0.1667, 0.0681], ["Ga", 0.0, 0.5, 0.1093], ["Ga", 0.1667, 0.8333, 0.1093], ["Ga", 0.0, 0.0, 0.1093], ["Ga", 0.1667, 0.3333, 0.1093], ["Ga", 0.3333, 0.6667, 0.1093], ["Ga", 0.3333, 0.1667, 0.1093], ["Ga", 0.5, 0.5, 0.1093], ["Ga", 0.6667, 0.8333, 0.1093], ["Ga", 0.5, 0.0, 0.1093], ["Ga", 0.6667, 0.3333, 0.1093], ["Ga", 0.8333, 0.6667, 0.1093], ["Ga", 0.8333, 0.1667, 0.1093], ["N", 0.1667, 0.6667, 0.1227], ["N", 0.3333, 1.0, 0.1227], ["N", 0.1667, 0.1667, 0.1227], ["N", 0.3333, 0.5, 0.1227], ["N", 0.5, 0.8333, 0.1227], ["N", 0.5, 0.3333, 0.1227], ["N", 0.6667, 0.6667, 0.1227], ["N", 0.8333, 1.0, 0.1227], ["N", 0.6667, 0.1667, 0.1227], ["N", 0.8333, 0.5, 0.1227], ["N", 0.0, 0.8333, 0.1227], ["N", 1.0, 0.3333, 0.1227], ["Ga", 0.1667, 0.6667, 0.1639], ["Ga", 0.3333, 1.0, 0.1639], ["Ga", 0.1667, 0.1667, 0.1639], ["Ga", 0.3333, 0.5, 0.1639], ["Ga", 0.5, 0.8333, 0.1639], ["Ga", 0.5, 0.3333, 0.1639], ["Ga", 0.6667, 0.6667, 0.1639], ["Ga", 0.8333, 1.0, 0.1639], ["Ga", 0.6667, 0.1667, 0.1639], ["Ga", 0.8333, 0.5, 0.1639], ["Ga", 0.0, 0.8333, 0.1639], ["Ga", 1.0, 0.3333, 0.1639], ["N", 0.0, 0.5, 0.1774], ["N", 0.1667, 0.8333, 0.1774], ["N", 0.0, 0.0, 0.1774], ["N", 0.1667, 0.3333, 0.1774], ["N", 0.3333, 0.6667, 0.1774], ["N", 0.3333, 0.1667, 0.1774], ["N", 0.5, 0.5, 0.1774], ["N", 0.6667, 0.8333, 0.1774], ["N", 0.5, 0.0, 0.1774], ["N", 0.6667, 0.3333, 0.1774], ["N", 0.8333, 0.6667, 0.1774], ["N", 0.8333, 0.1667, 0.1774], ["Ga", 0.0, 0.5, 0.2186], ["Ga", 0.1667, 0.8333, 0.2186], ["Ga", 0.0, 0.0, 0.2186], ["Ga", 0.1667, 0.3333, 0.2186], ["Ga", 0.3333, 0.6667, 0.2186], ["Ga", 0.3333, 0.1667, 0.2186], ["Ga", 0.5, 0.5, 0.2186], ["Ga", 0.6667, 0.8333, 0.2186], ["Ga", 0.5, 0.0, 0.2186], ["Ga", 0.6667, 0.3333, 0.2186], ["Ga", 0.8333, 0.6667, 0.2186], ["Ga", 0.8333, 0.1667, 0.2186], ["N", 0.1667, 0.6667, 0.232], ["N", 0.3333, 1.0, 0.232], ["N", 0.1667, 0.1667, 0.232], ["N", 0.3333, 0.5, 0.232], ["N", 0.5, 0.8333, 0.232], ["N", 0.5, 0.3333, 0.232], ["N", 0.6667, 0.6667, 0.232], ["N", 0.8333, 1.0, 0.232], ["N", 0.6667, 0.1667, 0.232], ["N", 0.8333, 0.5, 0.232], ["N", 0.0, 0.8333, 0.232], ["N", 1.0, 0.3333, 0.232], ["H", 0.3333, 1.0, 0.2535], ["H", 0.1667, 0.1667, 0.2535], ["H", 0.3333, 0.5, 0.2535], ["H", 0.5, 0.8333, 0.2535], ["H", 0.6667, 0.6667, 0.2535], ["H", 0.6667, 0.1667, 0.2535], ["H", 0.8333, 0.5, 0.2535], ["H", 0.0, 0.8333, 0.2535], ["H", 1.0, 0.3333, 0.2535], ["Mg", 0.7706, 0.1689, 0.8156], ["B", 0.1101, 0.9346, 0.9473], ["O", 0.0417, 0.217, 0.6836], ["O", 0.6943, 0.2451, 0.7864], ["O", 0.0925, 0.6505, 0.927], ["O", 0.5178, 0.606, 0.8213], ["O", 0.7089, 0.5461, 0.7384], ["B", 0.0719, 0.9837, 0.8417], ["Mg", 0.6628, 0.4822, 0.6994], ["Mg", 0.8133, 0.8609, 0.6496], ["O", 0.0775, 0.8701, 0.8518], ["O", 0.3346, 0.3418, 0.768], ["Mg", 0.5435, 0.6056, 0.7259], ["O", 0.4945, 0.013, 0.9605], ["O", 0.0128, 0.5406, 0.6328], ["B", 0.9916, 0.7549, 0.78], ["B", 0.2101, 0.6187, 0.8685], ["O", 0.0125, 0.74, 0.6877], ["O", 0.7014, 0.4901, 0.9219], ["Mg", 0.2115, 0.7028, 0.8086], ["Mg", 0.2377, 0.6193, 0.7072], ["B", 0.148, 0.8172, 0.6957], ["O", 0.8673, 0.1735, 0.9607], ["O", 0.8149, 0.9288, 0.6876], ["O", 0.2573, 0.6479, 0.9584], ["B", 0.2907, 0.0098, 0.6401], ["B", 0.5192, 0.1135, 0.9006], ["O", 0.3794, 0.6244, 0.7329], ["O", 0.5247, 0.5263, 0.628], ["O", 0.8851, 0.3179, 0.8435], ["O", 0.1117, 0.615, 0.737], ["B", 0.7849, 0.7621, 0.8872], ["B", 0.6205, 0.0432, 0.7162], ["B", 0.2143, 0.2492, 0.8476], ["O", 0.4204, 0.0209, 0.8826], ["O", 0.2198, 0.8717, 0.63], ["O", 0.9861, 0.9977, 0.6314], ["O", 0.1718, 0.3378, 0.6286], ["Mg", 0.1713, 0.9422, 0.752], ["O", 0.8739, 0.5214, 0.8359], ["B", 0.8716, 0.4253, 0.8556], ["O", 0.6209, 0.2755, 0.6917], ["Mg", 0.5328, 0.3854, 0.7573], ["O", 0.6396, 0.8265, 0.6277], ["O", 0.852, 0.1916, 0.629], ["B", 0.2419, 0.2615, 0.9504], ["Mg", 0.7702, 0.7183, 0.7599], ["O", 0.8845, 0.7663, 0.9043], ["O", 0.601, 0.246, 0.6271], ["O", 0.4965, 0.9773, 0.7315], ["O", 0.1246, 0.7935, 0.788], ["O", 0.1618, 0.097, 0.7702], ["O", 0.6363, 0.9628, 0.8286], ["Mg", 0.3599, 0.0594, 0.9442], ["B", 0.9894, 0.2269, 0.9458], ["O", 0.0374, 0.3154, 0.7302], ["O", 0.3413, 0.3156, 0.671], ["Mg", 0.0558, 0.382, 0.8178], ["Mg", 0.9225, 0.6049, 0.7288], ["O", 0.6101, 0.0173, 0.6877], ["O", 0.5764, 0.6548, 0.7735], ["O", 0.1856, 0.8953, 0.9647], ["B", 0.6547, 0.5608, 0.639], ["Mg", 0.014, 0.3557, 0.6528], ["O", 0.9729, 0.7856, 0.7522], ["O", 0.5575, 0.4905, 0.96], ["O", 0.6976, 0.3734, 0.9623], ["O", 0.9357, 0.2175, 0.792], ["Mg", 0.5346, 0.0973, 0.7665], ["O", 0.2966, 0.3362, 0.9271], ["O", 0.7714, 0.7425, 0.8593], ["Mg", 0.6269, 0.9795, 0.9386], ["O", 0.494, 0.8189, 0.9124], ["O", 0.3732, 0.055, 0.6627], ["Mg", 0.2086, 0.6833, 0.6493], ["B", 0.0982, 0.2857, 0.7085], ["B", 0.7268, 0.8124, 0.7025], ["O", 0.401, 0.169, 0.7611], ["Mg", 0.4403, 0.8775, 0.8633], ["O", 0.6004, 0.4718, 0.7952], ["O", 0.3861, 0.7069, 0.6283], ["O", 0.1672, 0.285, 0.8244], ["O", 0.6863, 0.7848, 0.903], ["B", 0.6966, 0.5015, 0.9526], ["Mg", 0.0473, 0.13, 0.7975], ["O", 0.0064, 0.4899, 0.9646], ["O", 0.9749, 0.9737, 0.8234], ["O", 0.5087, 0.7346, 0.8681], ["O", 0.6637, 0.6825, 0.6897], ["Mg", 0.7756, 0.455, 0.7974], ["O", 0.5323, 0.9269, 0.7827], ["B", 0.5188, 0.9104, 0.8109], ["Mg", 0.84, 0.1153, 0.6947], ["O", 0.9216, 0.4793, 0.766], ["O", 0.787, 0.673, 0.6297], ["O", 0.2053, 0.5223, 0.6708], ["Mg", 0.6732, 0.1385, 0.649], ["O", 0.8118, 0.6391, 0.9619], ["O", 0.8623, 0.4439, 0.8841], ["O", 0.2382, 0.751, 0.8758], ["B", 0.0644, 0.5447, 0.7617], ["Mg", 0.1404, 0.1681, 0.6503], ["B", 0.5609, 0.5711, 0.7969], ["O", 0.391, 0.8449, 0.8234], ["Mg", 0.4898, 0.376, 0.9247], ["O", 0.0068, 0.2491, 0.9188], ["Mg", 0.7257, 0.3169, 0.9203], ["O", 0.2778, 0.117, 0.6266], ["O", 0.195, 0.5706, 0.8408], ["O", 0.6674, 0.4797, 0.658], ["O", 0.1207, 0.2565, 0.963], ["O", 0.7441, 0.1263, 0.7296], ["O", 0.4716, 0.4076, 0.7136], ["O", 0.4901, 0.2044, 0.9157], ["O", 0.2093, 0.9315, 0.713], ["O", 0.8301, 0.2757, 0.6765], ["O", 0.8438, 0.4766, 0.6961], ["B", 0.2967, 0.2037, 0.7671], ["Mg", 0.8974, 0.5897, 0.66], ["Mg", 0.3349, 0.4835, 0.6495], ["Mg", 0.3984, 0.9719, 0.696], ["O", 0.6918, 0.8137, 0.7309], ["Mg", 0.288, 0.7061, 0.9163], ["Mg", 0.4962, 0.2667, 0.6584], ["O", 0.3086, 0.198, 0.9635], ["Mg", 0.5213, 0.8028, 0.7524], ["O", 0.8714, 0.6925, 0.7956], ["Mg", 0.6527, 0.7905, 0.8376], ["Mg", 0.8628, 0.2666, 0.7588], ["B", 0.1136, 0.5956, 0.9508], ["Mg", 0.9052, 0.713, 0.8368], ["B", 0.5605, 0.7752, 0.8949], ["Mg", 0.368, 0.5349, 0.8489], ["O", 0.238, 0.3303, 0.7146], ["Mg", 0.8057, 0.8004, 0.9411], ["Mg", 0.2104, 0.9385, 0.8827], ["O", 0.2318, 0.5447, 0.8892], ["O", 0.6427, 0.1188, 0.9073], ["O", 0.6861, 0.8604, 0.9601], ["Mg", 0.1782, 0.3533, 0.8987], ["O", 0.2937, 0.3502, 0.8669], ["O", 0.5252, 0.9595, 0.6274], ["O", 0.1796, 0.1111, 0.8535], ["B", 0.3497, 0.3466, 0.6991], ["Mg", 0.2427, 0.4417, 0.7527], ["O", 0.2469, 0.7793, 0.6858], ["B", 0.5175, 0.8321, 0.6293], ["O", 0.172, 0.978, 0.9215], ["Mg", 0.9092, 0.6041, 0.9094], ["B", 0.7632, 0.3361, 0.6891], ["O", 0.9987, 0.9467, 0.9583], ["O", 0.1503, 0.5305, 0.7819]]}, "definitions": "The barrier for holes is the channel's valence edge less the insulator's, and that for electrons is the insulator's conduction edge less the channel's. By our own rule, the glass's valence edge passes over one filled level for every 20 anions, which in oxides usually puts it 0.2 to 0.7 eV under the highest, and with nitrogen can put it further. Its conduction edge passes over up to as many empty levels that are spread over fewer than ten atoms.", "run_times": ["r²SCAN and HSE06 on the channel's crystal (4 atoms): 11 s on 16 vCPUs (Intel Xeon).", "melt, quench and vibrations of the glass with PET-MAD, 6 runs (132 atoms): 3,853 to 4,611 s each on 4 vCPUs (AMD EPYC).", "r²SCAN relaxation of the glass in the DFT code, 6 runs (132 atoms): 146 to 517 s each on 16 vCPUs (AMD EPYC, Intel Xeon).", "levels of the glass in the DFT code, once with HSE06 and twice with dielectric-dependent PBE0, 6 runs (132 atoms): 343 to 592 s each on 16 vCPUs (Intel Xeon).", "melt and quench of the insulator on the channel with PET-MAD, 10 runs (320 atoms): 1,095 to 2,687 s each on 16 vCPUs (AMD EPYC, Intel Xeon).", "r²SCAN relaxation of the stack in the DFT code, 10 runs (410 atoms): 378 to 1,210 s each on 16 vCPUs (AMD EPYC, Intel Xeon)."]}